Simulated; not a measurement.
{"formula": "ZnGaAlTe4", "space_group": "I-4", "property": "surface energy and band edges", "of": {"face": "(1 1 0)", "terminations": ["half a plane of GaTe2, with Te at 1.99 Å beneath it as cut", "half a plane of GaTe2, with Te at 1.99 Å beneath it as cut"]}, "method": {"name": "r²SCAN+rVV10 on a slab, with HSE06 for the band edges that are marked so", "program": "dft", "known_error": "In our tests on ten faces, ionisation energies were on average 0.4 eV off in HSE06 and 0.8 in r²SCAN, and up to 1.1 and 1.7 too low (MgO), and seven faces' affinities 0.3 and 0.4 eV off on average, and up to 0.9 and 1.2; the surface energy is untested."}, "notes": ["The band edges are the crystal's own, and leave out the face's states in the gap, which either side may hold.", "The cut leaves half of one plane on each side, and a face that ends in a whole plane can have very different values.", "The cut breaks 2.0 Al–Te (2.63 Å), 2.0 Ga–Te (2.63 Å) and 2.0 Zn–Te (2.65 Å) bonds per nm², for the two new faces together.", "The slab's two sides end in the same planes, but their atoms may lie differently, so its energy and stress are their means, and any pair of numbers has one for each.", "The slab is bare and stoichiometric. A learned potential (PET-OMat) chose its cut and starting positions, from which r²SCAN+rVV10 relaxed it, with its middle held. A reconstruction may have been missed.", "The remaining notes are on the crystal's structure and ground state.", "The gap in r²SCAN+rVV10 is typically 20 to 30% too narrow, by our tests.", "With spin–orbit coupling a gap in r²SCAN+rVV10 is usually too narrow, so it needn't be nearer the real one than the gap without."], "caution": "Some of these results are doubtful; see the notes after them.", "values": {"mean_surface_energy_J_per_m2": 0.59, "ionisation_energy_eV": [5.86, 5.88], "electron_affinity_eV": [4.36, 4.38], "ionisation_energy_hse06_eV": [6.09, 6.11], "electron_affinity_hse06_eV": [4.15, 4.17], "filled_surface_states_above_valence_top_eV": 0.48, "mean_tensile_surface_stress_averaged_over_directions_N_per_m": 0.1, "outer_atoms_move_out_from_slab_middle_A": [{"Te": {"least": 0.09, "greatest": 0.2}, "Ga": -0.37}, {"Te": 0.14, "Ga": -0.36}]}, "structure": {"cell": {"a": 5.985, "c": 11.837}, "sites": [["Zn", "2a", 0, 0, 0], ["Ga", "2c", 0, 0.5, 0.25], ["Al", "2b", 0, 0, 0.5], ["Te", "8g", 0.2341, 0.263, 0.6328]], "relaxed_in": "r²SCAN+rVV10", "starting_structure": "a calculated one from the Open Quantum Materials Database", "slab": {"atoms": 84, "thickness_A": 25.4, "surface_cell": {"a": 7.28, "b": 14.01, "gamma": 100.6}}}, "ground_state": {"method": "r²SCAN+rVV10", "program": "dft", "energy_above_hull_meV_per_atom": 1, "magnetic_order": "none"}, "notes_on_the_results": {"notes": ["The values leave out spin–orbit coupling, which takes the crystal's gap from 1.50 to 1.24 eV, and can move both band edges.", "Another cut of this face gives 0.61 J/m².", "Another cut of this face, which the learned potential puts about as low or lower, wasn't calculated to the end or failed a check."]}, "run_times": {"this_property": ["The learned potential PET-OMat, first guess at the structure, which DFT may not use (7 atoms): 7 s on 4 vCPUs (AMD EPYC).", "The learned potential PET-OMat, screening and relaxations of candidate slabs, 4 runs (at most 128 atoms): from 59 s (1 face) to 4.0 min (14 faces) on 16 vCPUs (AMD EPYC), summing to 7.2 min.", "r²SCAN+rVV10 single point, 31 runs: from 10 s (56 atoms, 2 k-points, cell with vacuum) to 5.4 min (42 atoms, 50 k-points, cell with vacuum) on 16 vCPUs, summing to 44 min.", "r²SCAN+rVV10 single point, 5 runs: from 16 s (7 atoms, 60 k-points) to 31 s (7 atoms, 80 k-points) on 4 vCPUs (Intel Xeon), summing to 1.8 min.", "r²SCAN+rVV10 relaxation in a fixed cell, 6 runs (cell with vacuum): from 49 s (56 atoms, 6 k-points, 6 steps) to 4.2 min (84 atoms, 6 k-points, 6 steps) on 16 vCPUs, summing to 14 min.", "r²SCAN+rVV10 single point with band energies, 3 runs (cell with vacuum): from 2.0 min (84 atoms, 6 k-points, bands at 14 k-points) to 7.4 min (84 atoms, 6 k-points, bands at 17 k-points) on 16 vCPUs, summing to 13 min.", "r²SCAN+rVV10 single point with band energies, 2 runs (7 atoms, bands at 1 k-point): 9 s (32 k-points) and 10 s (75 k-points) on 4 vCPUs (Intel Xeon).", "HSE06 single point with band energies (7 atoms, 75 k-points, bands at 4 k-points): 24 s on 16 vCPUs (Intel Xeon).", "HSE06 single point, 3 runs (cell with vacuum): from 2.2 min (56 atoms, 2 k-points) to 7.0 min (56 atoms, 4 k-points) on 16 vCPUs, summing to 12 min.", "Together these used 24 vCPU-hours.", "These runs were for 9 cuts of its faces together."]}}